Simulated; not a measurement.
{"material": "Rh(001) on MoO₃(100) (molybdite structure)", "family": "metal films on oxides and halides", "design": {"metal": "Rh(001)", "substrate": "MoO3(100)"}, "interface": "Rh(001) on MoO₃(100) (molybdite structure)", "metal_structure": "fcc", "model": "A clean film on a clean face, at 0 K. It is strained to a common cell with at least six of its atoms to a layer, and never to a smaller one or a multiple of that, even where the two lattices match, so it usually meets the face at many different sites. The work of adhesion is the work to part them, or twice the metal's surface energy if that is less. The contact angle follows from it by the Young–Dupré equation.", "method": "r²SCAN+rVV10 with PAW at 450 eV, in the DFT code. The learned potential PET-MAD searched for the face's reconstruction and the film's placing, and DFT relaxed the lowest that it found, with the ceramic's lower half held and the film's outer layers rigid. There is no dipole correction. Each material's crystal and surface energy, and an insulator's band edges, were calculated once beforehand, and aren't among this design's timed runs.", "check_against_measurements": {"summary": "The work of adhesion was compared with published wetting, mostly read at second hand (Harding 1970, Ogino 1973, Li 1992, Gladkikh 2015, and others). Nearly all is of liquid drops, whose works were divided by 0.78, the median ratio of the liquids' measured tensions to the calculated surface energies. On 46 pairs, changes were 0.73 J/m² off, against 0.84 for predicting none, but changes of substrate alone were no better than predicting none, and Fe, Co and Ni on silica came out about 1 J/m² too low. So the least change is supported only for a change of metal. A single contact angle, fitted to all pairs, does better, at 0.60. Pairs that reacted in the laboratory were left out, though some are allowed here, such as Ti on MgO. The angle was not scored, and the height and the barrier are unchecked. Three pairs that were found later, on Y₂O₃ and BaTiO₃, were missed by 0.4 to 0.6 J/m², and leave those figures nearly as they are. Only 16 of the listed crystals were compared, so the rest are unchecked, as are films of Sb, Bi and compounds.", "properties": {"work of adhesion": {"bar": "missed, with an error in a change of 0.73 J/m² where at most 0.45 was allowed, and 73% of signs right where 80% were needed", "least_change_taken_as_resolved": "0.8 J/m²"}}, "failed": {"a work of adhesion's change between two substrates": "an error in a change of 0.68 J/m², against a bar of 0.45 and 0.60 for predicting no change"}}, "warnings": ["A barrier below about 1 eV may be no barrier at all, since r²SCAN's Fermi level stops near its own conduction edge, which lies up to 0.8 eV below HSE06's.", "There is no Hubbard U, and no spin unless the metal is a magnet, so electrons that pass to the oxide's cations are poorly described."], "work_of_adhesion_J_per_m2": 1.2, "work_to_part_J_per_m2": 1.2, "work_to_part_before_sides_relax_J_per_m2": 1.73, "work_to_part_by_PET_MAD_J_per_m2": 0.85, "given_back_as_sides_relax_J_per_m2": {"film": 0.03, "ceramic": 0.5}, "contact_angle_degrees": 128, "metal_surface_energy_J_per_m2": 3.08, "ceramic_surface_energy_mean_of_both_faces_J_per_m2": 0.21, "first_layer_above_highest_ceramic_atom_angstrom": 1.67, "first_layer_to_nearest_ceramic_atom": {"Rh–O": {"least_angstrom": 1.93, "mean_angstrom": 2.31, "film_atoms": 10, "film_atoms_near_the_least": 7, "near_means_within_angstrom": 0.35}, "Rh–Mo": {"least_angstrom": 3.63, "mean_angstrom": 3.82, "film_atoms": 10, "film_atoms_near_the_least": 8, "near_means_within_angstrom": 0.35}}, "in_the_top_angstrom_of_a_cell_of_the_bare_face": "1 O", "area_angstrom2": 71.8, "film_principal_strains": [0.0309, -0.0295], "angle_as_laid_between_film_shortest_in_plane_bond_and_face_shortest_repeat_degrees": 8.6, "k_mesh": [3, 3, 1], "electron_barrier_with_HSE06_edges_eV": 0.39, "ceramic_HSE06_gap_on_its_mesh_eV": 3.27, "barrier_range_over_the_middle_atoms_eV": 0.54, "barrier_definition": "The bulk's HSE06 conduction edge, lined up on the electrostatic potential at the slab's middle atoms, less the slab's r²SCAN+rVV10 Fermi level. The range is the span of those atoms' line-ups. That span is between single sites of a thin, relaxed slab, and isn't the mean's error. In 173 test designs the innermost atoms alone moved the mean by at most about 0.25 eV.", "bulk_HSE06_and_r2SCAN_edges_seconds_on_16_CPUs": 131, "crystals": ["MoO₃ is indexed in Pnma, with a = 13.792 Å, b = 3.677 Å, c = 3.905 Å, as DFT relaxed it."], "structure_relaxed_by_PET_MAD": {"cell_angstrom": [[-7.353, 3.905, 0.0], [-3.677, -7.81, 0.0], [0.0, 0.0, 31.766]], "elements": ["O", "O", "O", "O", "O", "Mo", "Mo", "Mo", "Mo", "Mo", "O", "O", "O", "O", "O", "O", "O", "O", "O", "O", "O", "O", "O", "O", "O", "O", "O", "O", "O", "O", "Mo", "Mo", "Mo", "Mo", "Mo", "O", "O", "O", "O", "O", "O", "O", "O", "O", "O", "Mo", "Mo", "Mo", "Mo", "Mo", "O", "O", "O", "O", "O", "O", "O", "O", "O", "O", "O", "O", "O", "O", "O", "O", "O", "O", "O", "O", "Mo", "Mo", "Mo", "Mo", "Mo", "O", "O", "O", "O", "O", "Rh", "Rh", "Rh", "Rh", "Rh", "Rh", "Rh", "Rh", "Rh", "Rh", "Rh", "Rh", "Rh", "Rh", "Rh", "Rh", "Rh", "Rh", "Rh", "Rh", "Rh", "Rh", "Rh", "Rh", "Rh", "Rh", "Rh", "Rh", "Rh", "Rh", "Rh", "Rh", "Rh", "Rh", "Rh", "Rh", "Rh", "Rh", "Rh", "Rh"], "positions_angstrom": [[-4.598, -1.819, 5.5], [-4.598, 2.086, 5.5], [-0.921, -1.819, 5.5], [-4.598, -5.724, 5.5], [-8.274, -1.819, 5.5], [-4.598, -1.655, 7.159], [-4.598, 2.25, 7.159], [-0.921, -1.655, 7.159], [-4.598, -5.56, 7.159], [-8.274, -1.655, 7.159], [-4.598, -3.825, 7.38], [-4.598, 0.08, 7.38], [-8.274, 0.08, 7.38], [-0.921, 0.08, 7.38], [-8.274, -3.825, 7.38], [-6.436, -1.954, 7.696], [-6.436, 1.951, 7.696], [-2.76, -1.954, 7.696], [-6.436, -5.859, 7.696], [-2.76, -5.859, 7.696], [-4.597, -1.952, 9.528], [-4.597, 1.953, 9.528], [-0.921, -1.952, 9.528], [-4.597, -5.857, 9.528], [-8.274, -1.952, 9.528], [-6.436, -0.08, 9.838], [-10.112, -3.985, 9.838], [-2.759, -0.08, 9.838], [-6.436, -3.985, 9.838], [-2.759, -3.985, 9.838], [-6.435, -2.256, 10.062], [-6.435, 1.65, 10.062], [-2.759, -2.256, 10.062], [-6.435, -6.161, 10.062], [-10.112, -2.256, 10.062], [-6.434, -2.087, 11.723], [-6.434, 1.818, 11.723], [-2.758, -2.087, 11.723], [-6.434, -5.992, 11.723], [-10.111, -2.087, 11.723], [-4.619, -0.162, 12.538], [-8.229, -4.052, 12.537], [-0.951, -0.12, 12.531], [-4.598, -4.029, 12.544], [-8.254, -0.128, 12.562], [-4.608, -0.303, 14.189], [-8.244, -4.216, 14.188], [-0.935, -0.299, 14.183], [-4.594, -4.193, 14.195], [-8.259, -0.304, 14.214], [-4.599, -2.045, 14.458], [-4.58, 1.849, 14.435], [-8.266, 1.865, 14.414], [-4.6, -5.938, 14.425], [-8.262, -2.049, 14.43], [-6.419, -3.905, 14.832], [-6.413, -0.031, 14.854], [-2.759, -3.91, 14.822], [-2.787, -0.038, 14.816], [-10.094, -3.933, 14.762], [-4.609, -0.052, 16.798], [-8.259, -3.944, 16.572], [-0.916, -0.035, 16.478], [-4.597, -3.917, 16.662], [-8.26, -0.04, 16.538], [-6.458, -1.921, 17.101], [-6.43, 1.987, 16.913], [-2.734, -1.894, 17.002], [-6.44, -5.812, 16.84], [-2.757, -5.784, 16.839], [-6.439, -3.67, 17.1], [-6.46, 0.27, 17.124], [-2.74, -3.643, 17.043], [-2.729, 0.27, 17.048], [-10.114, -3.614, 16.937], [-6.475, -4.006, 18.84], [-6.705, 0.166, 18.881], [-2.622, -3.926, 18.769], [-2.452, 0.197, 18.776], [-10.172, -3.826, 18.664], [-7.244, -1.249, 20.606], [-4.696, -1.655, 20.695], [-2.154, -2.055, 20.654], [-6.919, 1.466, 20.626], [-7.643, -3.987, 20.617], [-5.076, -4.379, 20.622], [-2.49, -4.783, 20.593], [-4.353, 1.083, 20.688], [-5.466, -7.114, 20.623], [-10.23, -3.596, 20.599], [-8.394, 0.303, 22.5], [-5.811, -0.078, 22.514], [-3.23, -0.489, 22.51], [-0.652, -0.895, 22.457], [-8.757, -2.393, 22.418], [-6.197, -2.811, 22.496], [-3.624, -3.241, 22.496], [-9.11, -5.132, 22.461], [-6.545, -5.557, 22.499], [-3.986, -5.965, 22.423], [-7.285, -1.259, 24.372], [-4.712, -1.65, 24.372], [-2.138, -2.04, 24.372], [-6.918, 1.474, 24.372], [-7.653, -3.993, 24.372], [-5.079, -4.383, 24.372], [-2.506, -4.774, 24.372], [-4.344, 1.084, 24.372], [-5.447, -7.117, 24.372], [-10.226, -3.602, 24.372], [-8.388, 0.303, 26.266], [-5.814, -0.088, 26.266], [-3.241, -0.478, 26.266], [-0.667, -0.869, 26.266], [-8.756, -2.431, 26.266], [-6.182, -2.821, 26.266], [-3.609, -3.212, 26.266], [-9.124, -5.164, 26.266], [-6.55, -5.555, 26.266], [-3.976, -5.945, 26.266]]}, "structure_relaxed_by_DFT": {"cell_angstrom": [[-7.353, 3.905, 0.0], [-3.677, -7.81, 0.0], [0.0, 0.0, 31.766]], "elements": ["O", "O", "O", "O", "O", "Mo", "Mo", "Mo", "Mo", "Mo", "O", "O", "O", "O", "O", "O", "O", "O", "O", "O", "O", "O", "O", "O", "O", "O", "O", "O", "O", "O", "Mo", "Mo", "Mo", "Mo", "Mo", "O", "O", "O", "O", "O", "O", "O", "O", "O", "O", "Mo", "Mo", "Mo", "Mo", "Mo", "O", "O", "O", "O", "O", "O", "O", "O", "O", "O", "O", "O", "O", "O", "O", "O", "O", "O", "O", "O", "Mo", "Mo", "Mo", "Mo", "Mo", "O", "O", "O", "O", "O", "Rh", "Rh", "Rh", "Rh", "Rh", "Rh", "Rh", "Rh", "Rh", "Rh", "Rh", "Rh", "Rh", "Rh", "Rh", "Rh", "Rh", "Rh", "Rh", "Rh", "Rh", "Rh", "Rh", "Rh", "Rh", "Rh", "Rh", "Rh", "Rh", "Rh", "Rh", "Rh", "Rh", "Rh", "Rh", "Rh", "Rh", "Rh", "Rh", "Rh"], "positions_angstrom": [[-4.598, -1.819, 5.5], [-4.598, 2.086, 5.5], [-0.921, -1.819, 5.5], [-4.598, -5.724, 5.5], [-8.274, -1.819, 5.5], [-4.598, -1.655, 7.159], [-4.598, 2.25, 7.159], [-0.921, -1.655, 7.159], [-4.598, -5.56, 7.159], [-8.274, -1.655, 7.159], [-4.598, -3.825, 7.38], [-4.598, 0.08, 7.38], [-8.274, 0.08, 7.38], [-0.921, 0.08, 7.38], [-8.274, -3.825, 7.38], [-6.436, -1.954, 7.696], [-6.436, 1.951, 7.696], [-2.76, -1.954, 7.696], [-6.436, -5.859, 7.696], [-2.76, -5.859, 7.696], [-4.597, -1.952, 9.528], [-4.597, 1.953, 9.528], [-0.921, -1.952, 9.528], [-4.597, -5.857, 9.528], [-8.274, -1.952, 9.528], [-6.436, -0.08, 9.838], [-10.112, -3.985, 9.838], [-2.759, -0.08, 9.838], [-6.436, -3.985, 9.838], [-2.759, -3.985, 9.838], [-6.435, -2.256, 10.062], [-6.435, 1.65, 10.062], [-2.759, -2.256, 10.062], [-6.435, -6.161, 10.062], [-10.112, -2.256, 10.062], [-6.434, -2.087, 11.723], [-6.434, 1.818, 11.723], [-2.758, -2.087, 11.723], [-6.434, -5.992, 11.723], [-10.111, -2.087, 11.723], [-4.619, -0.153, 12.521], [-8.227, -4.048, 12.523], [-0.945, -0.119, 12.513], [-4.605, -4.024, 12.53], [-8.246, -0.129, 12.54], [-4.606, -0.272, 14.18], [-8.247, -4.187, 14.183], [-0.932, -0.273, 14.174], [-4.593, -4.169, 14.19], [-8.258, -0.28, 14.2], [-4.598, -2.032, 14.419], [-4.587, 1.859, 14.405], [-8.266, 1.874, 14.386], [-4.597, -5.93, 14.394], [-8.26, -2.041, 14.399], [-6.422, -3.931, 14.82], [-6.419, -0.046, 14.835], [-2.753, -3.936, 14.791], [-2.78, -0.04, 14.79], [-10.098, -3.944, 14.746], [-4.617, -0.048, 16.728], [-8.262, -3.938, 16.538], [-0.908, -0.006, 16.459], [-4.59, -3.904, 16.594], [-8.264, -0.031, 16.507], [-6.462, -1.951, 17.114], [-6.44, 1.954, 16.933], [-2.734, -1.902, 16.949], [-6.44, -5.844, 16.899], [-2.752, -5.806, 16.915], [-6.428, -3.719, 17.089], [-6.468, 0.211, 17.108], [-2.742, -3.677, 17.024], [-2.737, 0.203, 17.037], [-10.107, -3.665, 16.949], [-6.391, -4.01, 18.862], [-6.736, 0.117, 18.883], [-2.643, -3.836, 18.778], [-2.496, 0.11, 18.777], [-10.152, -3.895, 18.673], [-7.259, -1.227, 20.504], [-4.703, -1.628, 20.616], [-2.159, -2.038, 20.561], [-6.923, 1.5, 20.532], [-7.67, -3.954, 20.536], [-5.087, -4.364, 20.523], [-2.509, -4.794, 20.527], [-4.352, 1.121, 20.618], [-5.456, -7.081, 20.548], [-10.234, -3.544, 20.572], [-8.396, 0.332, 22.424], [-5.812, -0.054, 22.432], [-3.238, -0.475, 22.426], [-0.666, -0.884, 22.398], [-8.746, -2.356, 22.382], [-6.196, -2.782, 22.423], [-3.636, -3.22, 22.419], [-9.11, -5.124, 22.41], [-6.553, -5.526, 22.438], [-4.001, -5.946, 22.385], [-7.289, -1.236, 24.308], [-4.716, -1.627, 24.308], [-2.142, -2.017, 24.308], [-6.922, 1.497, 24.308], [-7.657, -3.97, 24.308], [-5.083, -4.36, 24.308], [-2.51, -4.751, 24.308], [-4.348, 1.107, 24.308], [-5.451, -7.094, 24.308], [-10.23, -3.58, 24.308], [-8.392, 0.326, 26.202], [-5.818, -0.065, 26.202], [-3.245, -0.455, 26.202], [-0.671, -0.846, 26.202], [-8.76, -2.408, 26.202], [-6.186, -2.798, 26.202], [-3.613, -3.189, 26.202], [-9.128, -5.142, 26.202], [-6.554, -5.532, 26.202], [-3.98, -5.923, 26.202]]}, "notes_on_the_results": {"warnings": ["The ceramic's top, from which the height is taken, is at its highest O, and 0.24 Å above the bare face's. Of the atoms in its outer 1 Å, 4 of 5 O have risen by 0.14 to 0.25 Å. The rest have kept their heights within 0.1 Å.", "The ceramic itself would cleave for less than the work of adhesion, at 0.42 J/m²."]}, "run_times": ["search of a film's placings with PET-MAD (120 atoms): 140 s on 16 vCPUs (AMD EPYC).", "r²SCAN+rVV10 relaxation of a slab, 5 runs (40 to 120 atoms): 53 to 636 s each on 16 vCPUs (AMD EPYC, Intel Xeon).", "r²SCAN+rVV10 levels of a slab (120 atoms): 99 s on 16 vCPUs (Intel Xeon)."]}